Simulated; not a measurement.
{"formula": "Rb3ZnF6", "space_group": "I4/m", "property": "magnetic ordering temperature, exchange couplings and magnons", "method": {"name": "r²SCAN linear response, with a classical Monte Carlo", "program": "The DFT code and UppASD 6.0.2", "known_error": "Our tests had too few crystals with such spins to give its error, but a weak ferromagnet's temperature can be over ten times too high."}, "notes": ["These values belong to the calculated collinear order, which may well not be the real one, and another order would have others.", "The spins are turned slightly, with all the electrons free to relax, and the energy is mapped on E = −Σ J e·e over pairs of unit vectors, so a positive J favours parallel spins.", "The response is on a k-mesh of 512 points, with 112 empty bands and a smearing of 0.1 eV.", "The Curie–Weiss temperature is much rougher than an ordering temperature, and can have the wrong sign where couplings compete.", "An element's sites are numbered as they come in the structure.", "The remaining notes are on the crystal's structure and ground state.", "Without a U, r²SCAN can turn an insulating oxide or halide with moments into a metal.", "r²SCAN can give a metal moments that are too large, or that the real one lacks, and can choose the wrong order."], "caution": "Some of these results are doubtful; see the notes after them.", "values": {"curie_temperature_K": null}, "structure": {"cell": {"a": 6.184, "c": 9.441}, "sites": [["Rb", "2a", 0, 0, 0], ["Rb", "4d", 0, 0.5, 0.25], ["Zn", "2b", 0, 0, 0.5], ["F", "4e", 0, 0, 0.2833], ["F", "8h", 0.2236, 0.3687, 0]], "relaxed_in": "r²SCAN", "starting_structure": "a calculated one from the Alexandria database"}, "ground_state": {"method": "r²SCAN", "program": "dft", "energy_above_hull_meV_per_atom": 12, "magnetic_order": "ferromagnetic", "kind_of_order_is_decided_in_this_method": false}, "notes_on_the_results": {"notes": ["None of the figures below is given as a value, since its spins lie on molecules or small clusters, whose atoms turn together, and the model takes each atom for a spin of its own.", "An oxide or a halide without a gap is often a false metal, whose couplings can be far from the real crystal's.", "In this calculation it is a metal. Its spins are Zn 0.60 and F2 0.10 μB, with what they induce around them.", "The chief couplings in meV, each with the first atom's number of such neighbours: Zn–F2 +64.4 (4 at 1.89 Å); F2–F2 −0.48 (2 at 2.68 Å), +0.49 (1 at 3.21 Å), +15.8 (1 at 3.78 Å), 0.0 (2 at 3.78 Å), −0.09 (2 at 6.43 Å), 0.00 (8 at 6.43 Å). They are chosen by strength, number and nearness, and the strongest left out is Zn–Zn +3.8 (2 at 9.44 Å).", "All of one atom's couplings add up to: Zn +261, F2 +80.5 meV. The model fades them out between 7 and 14 Å, and each sum is of the faded ones, though the chief couplings are given whole.", "In the model this order is stable against every small turn, so no spiral, canting or other order lies lower.", "In a classical Monte Carlo (UppASD) it orders at 26 K, against 538 K in mean field. Many other orders have almost the same energy, and the order in which the simulated sample began may only be frozen in, so the Monte Carlo's figure is an upper bound. The Curie–Weiss temperature is +318 K.", "Magnons, by UppASD's linear spin-wave theory without anisotropy: their band is 2200 meV wide, and the stiffness D of ħω = Dq² is 201 meV Å², the geometric mean of three principal values that run from 190 to 240. That is an exchange stiffness A of 0.45 pJ/m. The higher magnons would be broadened by the electrons' spin flips. The model holds these small moments at a fixed size, so its magnons may be far off.", "The remaining notes are on the crystal's structure and ground state.", "The crystal's relaxation began in space group P-1 with 10 atoms in the primitive cell, and ended within 0.03 Å of the higher symmetry of space group I4/m.", "The magnetic order is undecided, since the lowest states are too close to rank with confidence."]}, "run_times": {"this_property": ["r²SCAN single point (10 atoms, 108 k-points, spin-polarised, light settings): 6 s on 16 vCPUs (AMD EPYC).", "r²SCAN single point with exchange couplings (10 atoms, 8×8×8 k-mesh, spin-polarised): 49 min on 16 vCPUs (Intel Xeon).", "UppASD, classical Heisenberg Monte Carlo temperature scan with the model's ground state and spin waves (5 spins and 801 couplings per cell, supercells of some thousands of spins): 15 s on 16 vCPUs (Intel Xeon).", "Together these used 13 vCPU-hours."]}}